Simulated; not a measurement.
{"formula": "AgCr2S4", "space_group": "Fd-3m", "property": "surface energy and work function", "of": {"face": "(1 1 1)", "terminations": ["Cr, with Ag at 0.73 Å beneath it as cut", "Ag, with 3 S at 0.81 Å beneath it as cut"]}, "method": {"name": "r²SCAN on a slab", "program": "dft", "known_error": "In our r²SCAN tests on four faces of Fe and Ni, work functions were 0.25 to 1.0 eV too low, and Fe's mean surface energy matched measurement; other magnets' are untested."}, "notes": ["The slab was started in the crystal's magnetic order, and no other was tried at the face.", "The surface stress is rough: in our test on one face of a metal, it went from 0.8 to 1.9 N/m with the mesh and the thickness.", "The moments are sizes, for each element's outermost atoms, however deep those lie. Each is within a sphere whose radius is about 0.4 of its atom's shortest bond, so a change in that bond at the face changes the value by that alone.", "The cut breaks 6.7 Cr–S (2.40 Å) and 4.5 Ag–S (2.44 Å) bonds per nm², for the two new faces together.", "The slab's two sides differ, so its energy and stress are their means, and any pair of numbers is in the order of the terminations.", "The slab is bare and stoichiometric. A learned potential (PET-OMat) chose its cut and starting positions, from which r²SCAN relaxed it, with its middle held. A reconstruction may have been missed, and no other thickness was tried.", "The remaining notes are on the crystal's structure and ground state.", "Without a U, r²SCAN can turn an insulating sulfide or selenide with moments into a metal, as r²SCAN did GaV₄S₈ in our tests, though most such metals had no gap in HSE06 either.", "r²SCAN can give a metal moments that are too large, or that the real one lacks, and can choose the wrong order."], "caution": "The crystal's structure or ground state is in some doubt; see the notes after the results.", "structure": {"origin_choice": 2, "cell": {"a": 10.142}, "sites": [["Ag", "8a", 0.125, 0.125, 0.125], ["Cr", "16d", 0.5, 0.5, 0.5], ["S", "32e", 0.2641, 0.2641, 0.2641]], "relaxed_in": "r²SCAN", "starting_structure": "a calculated one from the Materials Project", "slab": {"atoms": 28, "thickness_A": 11.7, "surface_cell": {"a": 7.17, "b": 7.17, "gamma": 120.0}}}, "values": {"mean_surface_energy_J_per_m2": 0.87, "work_function_eV": [3.64, 5.73], "mean_tensile_surface_stress_averaged_over_directions_N_per_m": -0.3, "outer_atoms_move_out_from_slab_middle_A": [{"Cr": -0.44}, {"Ag": -0.4}], "moment_within_spheres_of_topmost_atoms_μB": [{"Cr": 2.74}, {"Cr": 2.56}], "their_moment_within_spheres_in_the_crystal_μB": [{"Cr": 2.72}, {"Cr": 2.72}]}, "ground_state": {"method": "r²SCAN", "program": "dft", "energy_above_hull_meV_per_atom": 5, "magnetic_order": "ferromagnetic"}, "notes_on_the_results": {"notes": ["Another cut of this face gives 0.91 J/m², as the mean of its two sides.", "Another cut of this face gives 0.86 J/m².", "The remaining notes are on the crystal's structure and ground state.", "Learned potentials relaxed some other structures of this formula and put them higher, and DFT didn't calculate them, so one may still be lower."]}, "run_times": {"this_property": ["The learned potential PET-OMat, first guess at the structure, which DFT may not use (14 atoms): 8 s on 4 vCPUs (AMD EPYC).", "The learned potential PET-OMat, screening and relaxations of candidate slabs, 3 runs (at most 96 atoms): from 93 s (1 face) to 7.0 min (7 faces) on 16 vCPUs (AMD EPYC), summing to 11 min.", "r²SCAN relaxation in a fixed cell, 6 runs (spin-polarised, cell with vacuum): from 46 s (28 atoms, 36 k-points, 5 steps) to 6.9 min (84 atoms, 18 k-points, 9 steps) on 16 vCPUs (AMD EPYC), summing to 20 min.", "r²SCAN single point, 11 runs (spin-polarised): from 34 s (28 atoms, 64 k-points, cell with vacuum) to 6.6 min (84 atoms, 32 k-points, cell with vacuum) on 16 vCPUs (AMD EPYC), summing to 26 min.", "Together these used 15 vCPU-hours.", "These runs were for 6 cuts of its faces together."]}}